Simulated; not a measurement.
{"material": "amorphous Ge₀.₈Ba₀.₂O₁.₈ on GaN", "family": "amorphous insulators on GaN and silicon carbide", "design": {"channel": "GaN", "host": "Ge", "guest": "Ba", "share": 0.2, "nitrogen": 0}, "what": "one periodic stack of amorphous Ge₀.₈Ba₀.₂O₁.₈ and GaN(0001), with two interfaces", "formula": "Ba8Ga120Ge32H18N120O81", "method": "Quenched from the melt with the learned potential PET-MAD, and partly relaxed in r²SCAN with the channel's inner planes held. The barriers use this stack's line-up, HSE06 edges for the channel, and dielectric-dependent PBE0 edges for the vibrating glass. The channel is two mirrored halves, whose backs are capped with hydrogen and face each other across a gap.", "check_against_measurements": {"summary": "Barriers for holes were compared with 18 photoemission values from three groups, mostly of simple oxides on GaN. A change of insulator within one group's values was 0.63 eV off, against 1.03 eV for predicting no change, but among the metal oxides alone it was hardly better than predicting no change. Barriers for electrons failed the same check (1.6 eV off, no better than no change), and oxynitrides, the interface's own dipole and the other properties are unchecked.", "properties": {"barrier for holes": {"bar": "missed, with an error in a change of 0.63 eV, where 0.5 was allowed and predicting no change gives 1.03", "least_change_taken_as_resolved": "0.65 eV"}}, "failed": {"barrier for electrons": "an error in a change of 1.63 eV, against a bar of 0.50 and 1.60 for predicting no change"}}, "known_limit": "Against 12 measured cases on GaN and SiC, ten of this method's conduction edges were within about 0.8 eV, as often high as low. MgO's was about 3 eV too low, and that of an oxide of Al and Ti 1.5 eV too high. So a change in the barrier for electrons between insulators was no better than predicting none.", "caveats": ["By our own rule, a cell is partly crystallised if its cations' strongest Bragg peak is over half a perfect crystal's. Glassy ones have 0.15 to 0.4 of it, and some lie between.", "The hybrid's gaps of these glasses can miss those of real films by about 2 eV either way. Silica's is 9.9 eV against a measured 8.9 (Afanas'ev and Stesmans, 2000), and MgO's barriers on GaN are 2.3 eV for holes and 0.1 for electrons, against a measured 1.2 and 2.8 (Supardan and colleagues, 2019)."], "quench_ps": 13.8, "partly_crystallised": false, "strongest_bragg_peak_of_the_cations": 0.227, "barriers_ev": {"electrons": 1.241, "holes": 1.618}, "r2scan_gap_at_one_k_point_ev": 2.25, "largest_force_left_ev_angstrom": 0.141, "structure_from_learned_potential": {"lattice_angstrom": [[9.567, 5.524, 0.0], [-9.567, 5.524, 0.0], [0.0, 0.0, 48.789]], "sites_fractional": [["Ga", 0.9964, 0.4998, 0.5736], ["Ga", 0.1634, 0.8329, 0.5747], ["Ga", 0.0, 0.0011, 0.5762], ["Ga", 0.1645, 0.3309, 0.5724], ["Ga", 0.3291, 0.6623, 0.5725], ["Ga", 0.3317, 0.1699, 0.5753], ["Ga", 0.5016, 0.5, 0.5757], ["Ga", 0.6663, 0.8329, 0.5746], ["Ga", 0.4961, 0.9909, 0.5774], ["Ga", 0.6621, 0.3303, 0.575], ["Ga", 0.8349, 0.6684, 0.573], ["Ga", 0.8334, 0.1739, 0.5774], ["N", 0.1641, 0.6661, 0.5611], ["N", 0.334, 0.0009, 0.5636], ["N", 0.1648, 0.1649, 0.5611], ["N", 0.3348, 0.4988, 0.5615], ["N", 0.4969, 0.8293, 0.5617], ["N", 0.4984, 0.3329, 0.5619], ["N", 0.6657, 0.6665, 0.5606], ["N", 0.8336, 0.005, 0.5637], ["N", 0.6603, 0.1601, 0.5631], ["N", 0.8303, 0.4974, 0.5615], ["N", 0.0011, 0.8372, 0.5611], ["N", 0.9983, 0.3343, 0.5609], ["Ga", 0.1659, 0.6665, 0.5214], ["Ga", 0.3342, 0.0005, 0.5228], ["Ga", 0.1663, 0.1657, 0.5216], ["Ga", 0.3344, 0.4998, 0.5216], ["Ga", 0.5002, 0.8336, 0.5218], ["Ga", 0.4999, 0.3335, 0.5221], ["Ga", 0.6661, 0.6665, 0.5216], ["Ga", 0.834, 0.0015, 0.5229], ["Ga", 0.6659, 0.1652, 0.5228], ["Ga", 0.8327, 0.4994, 0.5217], ["Ga", 0.0003, 0.8345, 0.5217], ["Ga", 0.999, 0.3328, 0.5216], ["N", 0.0, 0.5, 0.5087], ["N", 0.1667, 0.8333, 0.5087], ["N", 0.0, 0.0, 0.5087], ["N", 0.1667, 0.3333, 0.5087], ["N", 0.3333, 0.6667, 0.5087], ["N", 0.3333, 0.1667, 0.5087], ["N", 0.5, 0.5, 0.5087], ["N", 0.6667, 0.8333, 0.5087], ["N", 0.5, 0.0, 0.5087], ["N", 0.6667, 0.3333, 0.5087], ["N", 0.8333, 0.6667, 0.5087], ["N", 0.8333, 0.1667, 0.5087], ["Ga", 0.0, 0.5, 0.4686], ["Ga", 0.1667, 0.8333, 0.4686], ["Ga", 0.0, 0.0, 0.4686], ["Ga", 0.1667, 0.3333, 0.4686], ["Ga", 0.3333, 0.6667, 0.4686], ["Ga", 0.3333, 0.1667, 0.4686], ["Ga", 0.5, 0.5, 0.4686], ["Ga", 0.6667, 0.8333, 0.4686], ["Ga", 0.5, 0.0, 0.4686], ["Ga", 0.6667, 0.3333, 0.4686], ["Ga", 0.8333, 0.6667, 0.4686], ["Ga", 0.8333, 0.1667, 0.4686], ["N", 0.1667, 0.6667, 0.4555], ["N", 0.3333, 1.0, 0.4555], ["N", 0.1667, 0.1667, 0.4555], ["N", 0.3333, 0.5, 0.4555], ["N", 0.5, 0.8333, 0.4555], ["N", 0.5, 0.3333, 0.4555], ["N", 0.6667, 0.6667, 0.4555], ["N", 0.8333, 1.0, 0.4555], ["N", 0.6667, 0.1667, 0.4555], ["N", 0.8333, 0.5, 0.4555], ["N", 0.0, 0.8333, 0.4555], ["N", 1.0, 0.3333, 0.4555], ["Ga", 0.1667, 0.6667, 0.4154], ["Ga", 0.3333, 1.0, 0.4154], ["Ga", 0.1667, 0.1667, 0.4154], ["Ga", 0.3333, 0.5, 0.4154], ["Ga", 0.5, 0.8333, 0.4154], ["Ga", 0.5, 0.3333, 0.4154], ["Ga", 0.6667, 0.6667, 0.4154], ["Ga", 0.8333, 1.0, 0.4154], ["Ga", 0.6667, 0.1667, 0.4154], ["Ga", 0.8333, 0.5, 0.4154], ["Ga", 0.0, 0.8333, 0.4154], ["Ga", 1.0, 0.3333, 0.4154], ["N", 0.0, 0.5, 0.4023], ["N", 0.1667, 0.8333, 0.4023], ["N", 0.0, 0.0, 0.4023], ["N", 0.1667, 0.3333, 0.4023], ["N", 0.3333, 0.6667, 0.4023], ["N", 0.3333, 0.1667, 0.4023], ["N", 0.5, 0.5, 0.4023], ["N", 0.6667, 0.8333, 0.4023], ["N", 0.5, 0.0, 0.4023], ["N", 0.6667, 0.3333, 0.4023], ["N", 0.8333, 0.6667, 0.4023], ["N", 0.8333, 0.1667, 0.4023], ["Ga", 0.0, 0.5, 0.3622], ["Ga", 0.1667, 0.8333, 0.3622], ["Ga", 0.0, 0.0, 0.3622], ["Ga", 0.1667, 0.3333, 0.3622], ["Ga", 0.3333, 0.6667, 0.3622], ["Ga", 0.3333, 0.1667, 0.3622], ["Ga", 0.5, 0.5, 0.3622], ["Ga", 0.6667, 0.8333, 0.3622], ["Ga", 0.5, 0.0, 0.3622], ["Ga", 0.6667, 0.3333, 0.3622], ["Ga", 0.8333, 0.6667, 0.3622], ["Ga", 0.8333, 0.1667, 0.3622], ["N", 0.1667, 0.6667, 0.349], ["N", 0.3333, 1.0, 0.349], ["N", 0.1667, 0.1667, 0.349], ["N", 0.3333, 0.5, 0.349], ["N", 0.5, 0.8333, 0.349], ["N", 0.5, 0.3333, 0.349], ["N", 0.6667, 0.6667, 0.349], ["N", 0.8333, 1.0, 0.349], ["N", 0.6667, 0.1667, 0.349], ["N", 0.8333, 0.5, 0.349], ["N", 0.0, 0.8333, 0.349], ["N", 1.0, 0.3333, 0.349], ["H", 0.3333, 1.0, 0.3281], ["H", 0.1667, 0.1667, 0.3281], ["H", 0.3333, 0.5, 0.3281], ["H", 0.5, 0.8333, 0.3281], ["H", 0.6667, 0.6667, 0.3281], ["H", 0.6667, 0.1667, 0.3281], ["H", 0.8333, 0.5, 0.3281], ["H", 0.0, 0.8333, 0.3281], ["H", 1.0, 0.3333, 0.3281], ["Ga", 0.9984, 0.5023, 0.0009], ["Ga", 0.1693, 0.8387, 0.9998], ["Ga", 0.0025, 0.0037, 0.9995], ["Ga", 0.1668, 0.3343, 0.9994], ["Ga", 0.3315, 0.6636, 0.9977], ["Ga", 0.3374, 0.1698, 0.0023], ["Ga", 0.5007, 0.5023, 0.0016], ["Ga", 0.6661, 0.8365, 0.0014], ["Ga", 0.4988, 0.0007, 0.0012], ["Ga", 0.6643, 0.3346, 0.9994], ["Ga", 0.8323, 0.6688, 0.0012], ["Ga", 0.8317, 0.1674, 0.0008], ["N", 0.1675, 0.6695, 0.0119], ["N", 0.333, 0.0007, 0.0146], ["N", 0.1688, 0.1704, 0.0131], ["N", 0.3313, 0.4993, 0.0129], ["N", 0.4958, 0.831, 0.0127], ["N", 0.5029, 0.3376, 0.0139], ["N", 0.6668, 0.6704, 0.0144], ["N", 0.8345, 0.0025, 0.013], ["N", 0.665, 0.1681, 0.0136], ["N", 0.8311, 0.5015, 0.0136], ["N", 0.0012, 0.8361, 0.0127], ["N", 0.0014, 0.3348, 0.0129], ["Ga", 0.1675, 0.6675, 0.0526], ["Ga", 0.3332, 0.9997, 0.0538], ["Ga", 0.1669, 0.1674, 0.0532], ["Ga", 0.3328, 0.5, 0.053], ["Ga", 0.4988, 0.8324, 0.0529], ["Ga", 0.5012, 0.3341, 0.0536], ["Ga", 0.6669, 0.6671, 0.0538], ["Ga", 0.8338, 0.0004, 0.0532], ["Ga", 0.6663, 0.1671, 0.0533], ["Ga", 0.8326, 0.4999, 0.0533], ["Ga", 0.0006, 0.8339, 0.0529], ["Ga", 0.0006, 0.3335, 0.0531], ["N", 0.0, 0.5, 0.0664], ["N", 0.1667, 0.8333, 0.0664], ["N", 0.0, 0.0, 0.0664], ["N", 0.1667, 0.3333, 0.0664], ["N", 0.3333, 0.6667, 0.0664], ["N", 0.3333, 0.1667, 0.0664], ["N", 0.5, 0.5, 0.0664], ["N", 0.6667, 0.8333, 0.0664], ["N", 0.5, 0.0, 0.0664], ["N", 0.6667, 0.3333, 0.0664], ["N", 0.8333, 0.6667, 0.0664], ["N", 0.8333, 0.1667, 0.0664], ["Ga", 0.0, 0.5, 0.1065], ["Ga", 0.1667, 0.8333, 0.1065], ["Ga", 0.0, 0.0, 0.1065], ["Ga", 0.1667, 0.3333, 0.1065], ["Ga", 0.3333, 0.6667, 0.1065], ["Ga", 0.3333, 0.1667, 0.1065], ["Ga", 0.5, 0.5, 0.1065], ["Ga", 0.6667, 0.8333, 0.1065], ["Ga", 0.5, 0.0, 0.1065], ["Ga", 0.6667, 0.3333, 0.1065], ["Ga", 0.8333, 0.6667, 0.1065], ["Ga", 0.8333, 0.1667, 0.1065], ["N", 0.1667, 0.6667, 0.1196], ["N", 0.3333, 1.0, 0.1196], ["N", 0.1667, 0.1667, 0.1196], ["N", 0.3333, 0.5, 0.1196], ["N", 0.5, 0.8333, 0.1196], ["N", 0.5, 0.3333, 0.1196], ["N", 0.6667, 0.6667, 0.1196], ["N", 0.8333, 1.0, 0.1196], ["N", 0.6667, 0.1667, 0.1196], ["N", 0.8333, 0.5, 0.1196], ["N", 0.0, 0.8333, 0.1196], ["N", 1.0, 0.3333, 0.1196], ["Ga", 0.1667, 0.6667, 0.1597], ["Ga", 0.3333, 1.0, 0.1597], ["Ga", 0.1667, 0.1667, 0.1597], ["Ga", 0.3333, 0.5, 0.1597], ["Ga", 0.5, 0.8333, 0.1597], ["Ga", 0.5, 0.3333, 0.1597], ["Ga", 0.6667, 0.6667, 0.1597], ["Ga", 0.8333, 1.0, 0.1597], ["Ga", 0.6667, 0.1667, 0.1597], ["Ga", 0.8333, 0.5, 0.1597], ["Ga", 0.0, 0.8333, 0.1597], ["Ga", 1.0, 0.3333, 0.1597], ["N", 0.0, 0.5, 0.1728], ["N", 0.1667, 0.8333, 0.1728], ["N", 0.0, 0.0, 0.1728], ["N", 0.1667, 0.3333, 0.1728], ["N", 0.3333, 0.6667, 0.1728], ["N", 0.3333, 0.1667, 0.1728], ["N", 0.5, 0.5, 0.1728], ["N", 0.6667, 0.8333, 0.1728], ["N", 0.5, 0.0, 0.1728], ["N", 0.6667, 0.3333, 0.1728], ["N", 0.8333, 0.6667, 0.1728], ["N", 0.8333, 0.1667, 0.1728], ["Ga", 0.0, 0.5, 0.2129], ["Ga", 0.1667, 0.8333, 0.2129], ["Ga", 0.0, 0.0, 0.2129], ["Ga", 0.1667, 0.3333, 0.2129], ["Ga", 0.3333, 0.6667, 0.2129], ["Ga", 0.3333, 0.1667, 0.2129], ["Ga", 0.5, 0.5, 0.2129], ["Ga", 0.6667, 0.8333, 0.2129], ["Ga", 0.5, 0.0, 0.2129], ["Ga", 0.6667, 0.3333, 0.2129], ["Ga", 0.8333, 0.6667, 0.2129], ["Ga", 0.8333, 0.1667, 0.2129], ["N", 0.1667, 0.6667, 0.2261], ["N", 0.3333, 1.0, 0.2261], ["N", 0.1667, 0.1667, 0.2261], ["N", 0.3333, 0.5, 0.2261], ["N", 0.5, 0.8333, 0.2261], ["N", 0.5, 0.3333, 0.2261], ["N", 0.6667, 0.6667, 0.2261], ["N", 0.8333, 1.0, 0.2261], ["N", 0.6667, 0.1667, 0.2261], ["N", 0.8333, 0.5, 0.2261], ["N", 0.0, 0.8333, 0.2261], ["N", 1.0, 0.3333, 0.2261], ["H", 0.3333, 1.0, 0.247], ["H", 0.1667, 0.1667, 0.247], ["H", 0.3333, 0.5, 0.247], ["H", 0.5, 0.8333, 0.247], ["H", 0.6667, 0.6667, 0.247], ["H", 0.6667, 0.1667, 0.247], ["H", 0.8333, 0.5, 0.247], ["H", 0.0, 0.8333, 0.247], ["H", 1.0, 0.3333, 0.247], ["Ge", 0.6488, 0.5505, 0.7187], ["Ge", 0.9977, 0.9208, 0.8658], ["O", 0.97, 0.4113, 0.8217], ["O", 0.4243, 0.1574, 0.7053], ["O", 0.8334, 0.6842, 0.6097], ["O", 0.0194, 0.0258, 0.9625], ["O", 0.3193, 0.6337, 0.9604], ["O", 0.3246, 0.1998, 0.6125], ["O", 0.9739, 0.4894, 0.9635], ["O", 0.7922, 0.066, 0.8808], ["O", 0.4795, 0.991, 0.9636], ["Ge", 0.2479, 0.4997, 0.9364], ["O", 0.1153, 0.4373, 0.6586], ["Ge", 0.2922, 0.0593, 0.888], ["O", 0.3268, 0.7917, 0.8195], ["O", 0.2579, 0.3081, 0.8026], ["Ge", 0.1131, 0.1621, 0.94], ["O", 0.7059, 0.2543, 0.8033], ["O", 0.2238, 0.015, 0.6528], ["O", 0.1124, 0.1608, 0.7548], ["O", 0.1107, 0.9267, 0.8914], ["O", 0.3322, 0.4623, 0.9118], ["Ge", 0.4041, 0.7864, 0.634], ["O", 0.4692, 0.6972, 0.6534], ["O", 0.7144, 0.8312, 0.8343], ["Ge", 0.6606, 0.7043, 0.8811], ["O", 0.9243, 0.9636, 0.7887], ["Ba", 0.3191, 0.3995, 0.8503], ["Ge", 0.2711, 0.307, 0.768], ["O", 0.8173, 0.6821, 0.9634], ["Ge", 0.682, 0.9119, 0.7224], ["Ge", 0.6802, 0.673, 0.6222], ["Ge", 0.4065, 0.9541, 0.8363], ["O", 0.1256, 0.5352, 0.9189], ["O", 0.896, 0.1083, 0.6591], ["Ge", 0.5653, 0.1124, 0.7879], ["O", 0.6109, 0.6458, 0.7424], ["O", 0.5216, 0.5197, 0.9642], ["Ba", 0.502, 0.365, 0.9188], ["Ge", 0.6627, 0.6762, 0.9523], ["O", 0.5329, 0.8356, 0.7424], ["O", 0.6616, 0.826, 0.9632], ["O", 0.0535, 0.102, 0.8629], ["O", 0.4242, 0.0801, 0.8106], ["O", 0.3815, 0.2233, 0.8742], ["O", 0.6522, 0.8087, 0.6118], ["Ba", 0.9973, 0.7144, 0.9252], ["O", 0.8477, 0.807, 0.8838], ["O", 0.6315, 0.4022, 0.7344], ["O", 0.187, 0.2268, 0.6607], ["O", 0.7094, 0.2157, 0.6601], ["Ge", 0.39, 0.8071, 0.7849], ["O", 0.3834, 0.6488, 0.7776], ["Ba", 0.4957, 0.2941, 0.657], ["O", 0.0213, 0.0165, 0.6138], ["Ge", 0.4883, 0.2339, 0.7362], ["Ge", 0.8668, 0.2507, 0.8089], ["O", 0.1626, 0.3424, 0.6099], ["O", 0.6595, 0.327, 0.6126], ["O", 0.9571, 0.2698, 0.6987], ["Ge", 0.0533, 0.2613, 0.6696], ["O", 0.5298, 0.5146, 0.6131], ["O", 0.5488, 0.1305, 0.7529], ["O", 0.8294, 0.1025, 0.8284], ["Ge", 0.8321, 0.8223, 0.8111], ["O", 0.1888, 0.8715, 0.9618], ["O", 0.4768, 0.9376, 0.6147], ["O", 0.8364, 0.324, 0.9151], ["O", 0.7173, 0.6677, 0.6569], ["O", 0.3842, 0.0243, 0.9152], ["O", 0.0241, 0.7534, 0.6677], ["O", 0.9986, 0.4938, 0.6128], ["O", 0.3719, 0.1738, 0.9655], ["O", 0.9885, 0.8602, 0.8325], ["O", 0.2376, 0.1523, 0.921], ["O", 0.8159, 0.4703, 0.6552], ["Ge", 0.8472, 0.63, 0.6681], ["O", 0.5633, 0.9531, 0.7919], ["Ge", 0.3457, 0.0185, 0.9507], ["O", 0.5942, 0.8179, 0.8783], ["O", 0.38, 0.6422, 0.7098], ["Ge", 0.9376, 0.087, 0.7641], ["Ba", 0.6347, 0.9814, 0.9241], ["O", 0.7855, 0.6628, 0.7993], ["Ge", 0.7996, 0.3352, 0.6311], ["O", 0.5199, 0.5077, 0.6918], ["Ba", 0.3617, 0.8997, 0.7127], ["Ge", 0.4396, 0.6289, 0.7446], ["Ge", 0.8325, 0.3343, 0.9511], ["Ge", 0.7945, 0.1536, 0.6809], ["O", 0.6805, 0.3363, 0.9612], ["O", 0.8205, 0.1791, 0.9632], ["O", 0.3703, 0.2205, 0.7619], ["Ge", 0.1622, 0.8399, 0.6449], ["O", 0.8906, 0.206, 0.7749], ["O", 0.2925, 0.8032, 0.6582], ["O", 0.8458, 0.2236, 0.6137], ["O", 0.9829, 0.1578, 0.9187], ["O", 0.6526, 0.6556, 0.9171], ["O", 0.6637, 0.0414, 0.7036], ["Ge", 0.1712, 0.1153, 0.6323], ["Ba", 0.8008, 0.5025, 0.8341], ["Ge", 0.9893, 0.4424, 0.8951], ["O", 0.8483, 0.9878, 0.7356], ["O", 0.2928, 0.6368, 0.6122], ["Ge", 0.1396, 0.4721, 0.6238], ["O", 0.2883, 0.8483, 0.7642], ["O", 0.1453, 0.7992, 0.6111], ["Ge", 0.9709, 0.1694, 0.8833], ["O", 0.6711, 0.8033, 0.6953], ["O", 0.5937, 0.5455, 0.8654], ["O", 0.814, 0.6224, 0.7038], ["O", 0.5671, 0.0138, 0.852], ["O", 0.3306, 0.4406, 0.7442], ["Ba", 0.1771, 0.9806, 0.788], ["O", 0.9437, 0.5542, 0.8811], ["Ge", 0.5081, 0.6611, 0.6858], ["O", 0.1705, 0.3309, 0.9589], ["O", 0.043, 0.3452, 0.8746], ["O", 0.2907, 0.9468, 0.8604], ["Ge", 0.6989, 0.9691, 0.8506]]}, "structure_after_r2scan": {"lattice_angstrom": [[9.567, 5.524, 0.0], [-9.567, 5.524, 0.0], [0.0, 0.0, 48.789]], "sites_fractional": [["Ga", 0.9999, 0.5, 0.5741], ["Ga", 0.165, 0.8321, 0.5736], ["Ga", 0.9991, 0.9996, 0.5756], ["Ga", 0.1653, 0.3302, 0.5726], ["Ga", 0.3313, 0.6629, 0.5728], ["Ga", 0.3305, 0.1666, 0.5761], ["Ga", 0.5011, 0.4989, 0.5757], ["Ga", 0.6673, 0.8317, 0.5747], ["Ga", 0.4975, 0.9912, 0.5772], ["Ga", 0.6587, 0.3267, 0.5752], ["Ga", 0.8359, 0.6655, 0.5728], ["Ga", 0.8337, 0.1741, 0.5767], ["N", 0.167, 0.6663, 0.5608], ["N", 0.336, 0.0011, 0.5632], ["N", 0.1651, 0.1638, 0.5613], ["N", 0.3351, 0.4986, 0.5615], ["N", 0.4987, 0.8291, 0.5618], ["N", 0.4961, 0.3309, 0.5621], ["N", 0.667, 0.6652, 0.5608], ["N", 0.8332, 0.0043, 0.5635], ["N", 0.6613, 0.1597, 0.5628], ["N", 0.8299, 0.4932, 0.5621], ["N", 0.0008, 0.8353, 0.5611], ["N", 0.9993, 0.3334, 0.5609], ["Ga", 0.1666, 0.6665, 0.5213], ["Ga", 0.3348, 0.0011, 0.5227], ["Ga", 0.1667, 0.1658, 0.5218], ["Ga", 0.3344, 0.4999, 0.5216], ["Ga", 0.5002, 0.8335, 0.5219], ["Ga", 0.4993, 0.3331, 0.5222], ["Ga", 0.6662, 0.6663, 0.5216], ["Ga", 0.8337, 0.0013, 0.5228], ["Ga", 0.6659, 0.1652, 0.5226], ["Ga", 0.8326, 0.4985, 0.5219], ["Ga", 0.0002, 0.8342, 0.5215], ["Ga", 0.9993, 0.333, 0.5216], ["N", 0.0, 0.5, 0.5087], ["N", 0.1667, 0.8333, 0.5087], ["N", 0.0, 0.0, 0.5087], ["N", 0.1667, 0.3333, 0.5087], ["N", 0.3333, 0.6667, 0.5087], ["N", 0.3333, 0.1667, 0.5087], ["N", 0.5, 0.5, 0.5087], ["N", 0.6667, 0.8333, 0.5087], ["N", 0.5, 0.0, 0.5087], ["N", 0.6667, 0.3333, 0.5087], ["N", 0.8333, 0.6667, 0.5087], ["N", 0.8333, 0.1667, 0.5087], ["Ga", 0.0, 0.5, 0.4686], ["Ga", 0.1667, 0.8333, 0.4686], ["Ga", 0.0, 0.0, 0.4686], ["Ga", 0.1667, 0.3333, 0.4686], ["Ga", 0.3333, 0.6667, 0.4686], ["Ga", 0.3333, 0.1667, 0.4686], ["Ga", 0.5, 0.5, 0.4686], ["Ga", 0.6667, 0.8333, 0.4686], ["Ga", 0.5, 0.0, 0.4686], ["Ga", 0.6667, 0.3333, 0.4686], ["Ga", 0.8333, 0.6667, 0.4686], ["Ga", 0.8333, 0.1667, 0.4686], ["N", 0.1667, 0.6667, 0.4555], ["N", 0.3333, 1.0, 0.4555], ["N", 0.1667, 0.1667, 0.4555], ["N", 0.3333, 0.5, 0.4555], ["N", 0.5, 0.8333, 0.4555], ["N", 0.5, 0.3333, 0.4555], ["N", 0.6667, 0.6667, 0.4555], ["N", 0.8333, 1.0, 0.4555], ["N", 0.6667, 0.1667, 0.4555], ["N", 0.8333, 0.5, 0.4555], ["N", 0.0, 0.8333, 0.4555], ["N", 1.0, 0.3333, 0.4555], ["Ga", 0.1667, 0.6667, 0.4154], ["Ga", 0.3333, 1.0, 0.4154], ["Ga", 0.1667, 0.1667, 0.4154], ["Ga", 0.3333, 0.5, 0.4154], ["Ga", 0.5, 0.8333, 0.4154], ["Ga", 0.5, 0.3333, 0.4154], ["Ga", 0.6667, 0.6667, 0.4154], ["Ga", 0.8333, 1.0, 0.4154], ["Ga", 0.6667, 0.1667, 0.4154], ["Ga", 0.8333, 0.5, 0.4154], ["Ga", 0.0, 0.8333, 0.4154], ["Ga", 1.0, 0.3333, 0.4154], ["N", 0.0, 0.5, 0.4023], ["N", 0.1667, 0.8333, 0.4023], ["N", 0.0, 0.0, 0.4023], ["N", 0.1667, 0.3333, 0.4023], ["N", 0.3333, 0.6667, 0.4023], ["N", 0.3333, 0.1667, 0.4023], ["N", 0.5, 0.5, 0.4023], ["N", 0.6667, 0.8333, 0.4023], ["N", 0.5, 0.0, 0.4023], ["N", 0.6667, 0.3333, 0.4023], ["N", 0.8333, 0.6667, 0.4023], ["N", 0.8333, 0.1667, 0.4023], ["Ga", 0.0, 0.5, 0.3622], ["Ga", 0.1667, 0.8333, 0.3622], ["Ga", 0.0, 0.0, 0.3622], ["Ga", 0.1667, 0.3333, 0.3622], ["Ga", 0.3333, 0.6667, 0.3622], ["Ga", 0.3333, 0.1667, 0.3622], ["Ga", 0.5, 0.5, 0.3622], ["Ga", 0.6667, 0.8333, 0.3622], ["Ga", 0.5, 0.0, 0.3622], ["Ga", 0.6667, 0.3333, 0.3622], ["Ga", 0.8333, 0.6667, 0.3622], ["Ga", 0.8333, 0.1667, 0.3622], ["N", 0.1667, 0.6667, 0.349], ["N", 0.3333, 1.0, 0.349], ["N", 0.1667, 0.1667, 0.349], ["N", 0.3333, 0.5, 0.349], ["N", 0.5, 0.8333, 0.349], ["N", 0.5, 0.3333, 0.349], ["N", 0.6667, 0.6667, 0.349], ["N", 0.8333, 1.0, 0.349], ["N", 0.6667, 0.1667, 0.349], ["N", 0.8333, 0.5, 0.349], ["N", 0.0, 0.8333, 0.349], ["N", 1.0, 0.3333, 0.349], ["H", 0.3333, 1.0, 0.3281], ["H", 0.1667, 0.1667, 0.3281], ["H", 0.3333, 0.5, 0.3281], ["H", 0.5, 0.8333, 0.3281], ["H", 0.6667, 0.6667, 0.3281], ["H", 0.6667, 0.1667, 0.3281], ["H", 0.8333, 0.5, 0.3281], ["H", 0.0, 0.8333, 0.3281], ["H", 1.0, 0.3333, 0.3281], ["Ga", 0.999, 0.5023, 0.001], ["Ga", 0.1694, 0.8367, 1.0], ["Ga", 0.0043, 0.0044, 0.9994], ["Ga", 0.1671, 0.3361, 0.999], ["Ga", 0.3327, 0.6647, 0.9983], ["Ga", 0.3362, 0.1684, 0.001], ["Ga", 0.5015, 0.5019, 0.0016], ["Ga", 0.6672, 0.8351, 0.0009], ["Ga", 0.5012, 0.001, 0.0016], ["Ga", 0.6656, 0.3345, 0.9994], ["Ga", 0.8342, 0.6686, 0.0019], ["Ga", 0.8328, 0.168, 0.0011], ["N", 0.168, 0.6688, 0.0124], ["N", 0.3339, 0.0009, 0.0142], ["N", 0.1702, 0.1722, 0.0128], ["N", 0.3325, 0.4995, 0.0129], ["N", 0.4984, 0.8315, 0.0128], ["N", 0.5019, 0.3352, 0.0134], ["N", 0.6675, 0.6697, 0.0145], ["N", 0.8355, 0.0019, 0.0127], ["N", 0.6664, 0.1686, 0.0139], ["N", 0.8316, 0.5007, 0.0139], ["N", 0.0032, 0.8372, 0.0129], ["N", 0.0023, 0.3353, 0.0131], ["Ga", 0.1673, 0.6673, 0.0528], ["Ga", 0.3332, 1.0, 0.0536], ["Ga", 0.1673, 0.168, 0.0529], ["Ga", 0.3327, 0.4998, 0.053], ["Ga", 0.4993, 0.8325, 0.053], ["Ga", 0.5008, 0.3335, 0.0533], ["Ga", 0.6668, 0.6672, 0.0538], ["Ga", 0.8338, 0.0002, 0.053], ["Ga", 0.6665, 0.1673, 0.0534], ["Ga", 0.8326, 0.4996, 0.0534], ["Ga", 0.0009, 0.8342, 0.053], ["Ga", 0.0009, 0.3337, 0.0531], ["N", 0.0, 0.5, 0.0664], ["N", 0.1667, 0.8333, 0.0664], ["N", 0.0, 0.0, 0.0664], ["N", 0.1667, 0.3333, 0.0664], ["N", 0.3333, 0.6667, 0.0664], ["N", 0.3333, 0.1667, 0.0664], ["N", 0.5, 0.5, 0.0664], ["N", 0.6667, 0.8333, 0.0664], ["N", 0.5, 0.0, 0.0664], ["N", 0.6667, 0.3333, 0.0664], ["N", 0.8333, 0.6667, 0.0664], ["N", 0.8333, 0.1667, 0.0664], ["Ga", 0.0, 0.5, 0.1065], ["Ga", 0.1667, 0.8333, 0.1065], ["Ga", 0.0, 0.0, 0.1065], ["Ga", 0.1667, 0.3333, 0.1065], ["Ga", 0.3333, 0.6667, 0.1065], ["Ga", 0.3333, 0.1667, 0.1065], ["Ga", 0.5, 0.5, 0.1065], ["Ga", 0.6667, 0.8333, 0.1065], ["Ga", 0.5, 0.0, 0.1065], ["Ga", 0.6667, 0.3333, 0.1065], ["Ga", 0.8333, 0.6667, 0.1065], ["Ga", 0.8333, 0.1667, 0.1065], ["N", 0.1667, 0.6667, 0.1196], ["N", 0.3333, 1.0, 0.1196], ["N", 0.1667, 0.1667, 0.1196], ["N", 0.3333, 0.5, 0.1196], ["N", 0.5, 0.8333, 0.1196], ["N", 0.5, 0.3333, 0.1196], ["N", 0.6667, 0.6667, 0.1196], ["N", 0.8333, 1.0, 0.1196], ["N", 0.6667, 0.1667, 0.1196], ["N", 0.8333, 0.5, 0.1196], ["N", 0.0, 0.8333, 0.1196], ["N", 1.0, 0.3333, 0.1196], ["Ga", 0.1667, 0.6667, 0.1597], ["Ga", 0.3333, 1.0, 0.1597], ["Ga", 0.1667, 0.1667, 0.1597], ["Ga", 0.3333, 0.5, 0.1597], ["Ga", 0.5, 0.8333, 0.1597], ["Ga", 0.5, 0.3333, 0.1597], ["Ga", 0.6667, 0.6667, 0.1597], ["Ga", 0.8333, 1.0, 0.1597], ["Ga", 0.6667, 0.1667, 0.1597], ["Ga", 0.8333, 0.5, 0.1597], ["Ga", 0.0, 0.8333, 0.1597], ["Ga", 1.0, 0.3333, 0.1597], ["N", 0.0, 0.5, 0.1728], ["N", 0.1667, 0.8333, 0.1728], ["N", 0.0, 0.0, 0.1728], ["N", 0.1667, 0.3333, 0.1728], ["N", 0.3333, 0.6667, 0.1728], ["N", 0.3333, 0.1667, 0.1728], ["N", 0.5, 0.5, 0.1728], ["N", 0.6667, 0.8333, 0.1728], ["N", 0.5, 0.0, 0.1728], ["N", 0.6667, 0.3333, 0.1728], ["N", 0.8333, 0.6667, 0.1728], ["N", 0.8333, 0.1667, 0.1728], ["Ga", 0.0, 0.5, 0.2129], ["Ga", 0.1667, 0.8333, 0.2129], ["Ga", 0.0, 0.0, 0.2129], ["Ga", 0.1667, 0.3333, 0.2129], ["Ga", 0.3333, 0.6667, 0.2129], ["Ga", 0.3333, 0.1667, 0.2129], ["Ga", 0.5, 0.5, 0.2129], ["Ga", 0.6667, 0.8333, 0.2129], ["Ga", 0.5, 0.0, 0.2129], ["Ga", 0.6667, 0.3333, 0.2129], ["Ga", 0.8333, 0.6667, 0.2129], ["Ga", 0.8333, 0.1667, 0.2129], ["N", 0.1667, 0.6667, 0.2261], ["N", 0.3333, 1.0, 0.2261], ["N", 0.1667, 0.1667, 0.2261], ["N", 0.3333, 0.5, 0.2261], ["N", 0.5, 0.8333, 0.2261], ["N", 0.5, 0.3333, 0.2261], ["N", 0.6667, 0.6667, 0.2261], ["N", 0.8333, 1.0, 0.2261], ["N", 0.6667, 0.1667, 0.2261], ["N", 0.8333, 0.5, 0.2261], ["N", 0.0, 0.8333, 0.2261], ["N", 1.0, 0.3333, 0.2261], ["H", 0.3333, 1.0, 0.247], ["H", 0.1667, 0.1667, 0.247], ["H", 0.3333, 0.5, 0.247], ["H", 0.5, 0.8333, 0.247], ["H", 0.6667, 0.6667, 0.247], ["H", 0.6667, 0.1667, 0.247], ["H", 0.8333, 0.5, 0.247], ["H", 0.0, 0.8333, 0.247], ["H", 1.0, 0.3333, 0.247], ["Ge", 0.6517, 0.5143, 0.7168], ["Ge", 0.0104, 0.9261, 0.8655], ["O", 0.9426, 0.369, 0.828], ["O", 0.3834, 0.1003, 0.708], ["O", 0.8338, 0.671, 0.6098], ["O", 0.0313, 0.0275, 0.9625], ["O", 0.3241, 0.6417, 0.9612], ["O", 0.3122, 0.1795, 0.6137], ["O", 0.9734, 0.4908, 0.9637], ["O", 0.7883, 0.0809, 0.8777], ["O", 0.4873, 0.994, 0.9638], ["Ge", 0.2566, 0.5111, 0.9365], ["O", 0.1234, 0.4389, 0.6587], ["Ge", 0.3104, 0.0348, 0.8842], ["O", 0.3218, 0.7447, 0.8188], ["O", 0.2845, 0.3187, 0.805], ["Ge", 0.1066, 0.1667, 0.9398], ["O", 0.6913, 0.2176, 0.8027], ["O", 0.195, 0.9949, 0.6551], ["O", 0.1217, 0.1367, 0.761], ["O", 0.1272, 0.9357, 0.8907], ["O", 0.3596, 0.4968, 0.9127], ["Ge", 0.4209, 0.7926, 0.634], ["O", 0.4949, 0.7237, 0.6569], ["O", 0.7181, 0.8052, 0.8361], ["Ge", 0.6746, 0.6938, 0.8817], ["O", 0.8976, 0.9148, 0.7836], ["Ba", 0.3121, 0.3785, 0.8546], ["Ge", 0.2847, 0.2902, 0.7711], ["O", 0.8224, 0.6798, 0.9644], ["Ge", 0.6985, 0.8991, 0.7233], ["Ge", 0.6833, 0.6671, 0.6218], ["Ge", 0.3978, 0.9078, 0.8349], ["O", 0.1316, 0.5439, 0.9194], ["O", 0.8907, 0.1054, 0.6572], ["Ge", 0.551, 0.0743, 0.7876], ["O", 0.6192, 0.599, 0.7435], ["O", 0.524, 0.5168, 0.9641], ["Ba", 0.4915, 0.354, 0.9196], ["Ge", 0.6682, 0.6709, 0.9523], ["O", 0.5549, 0.8078, 0.7441], ["O", 0.6651, 0.821, 0.9626], ["O", 0.0468, 0.101, 0.8638], ["O", 0.4028, 0.0298, 0.8095], ["O", 0.3993, 0.2002, 0.8719], ["O", 0.6586, 0.8054, 0.6119], ["Ba", 0.9949, 0.7145, 0.9243], ["O", 0.8636, 0.7952, 0.882], ["O", 0.6188, 0.3487, 0.7259], ["O", 0.1764, 0.2167, 0.6604], ["O", 0.6799, 0.1798, 0.661], ["Ge", 0.3903, 0.7672, 0.7843], ["O", 0.3943, 0.6154, 0.7769], ["Ba", 0.4628, 0.2543, 0.6606], ["O", 0.0074, 0.0102, 0.6134], ["Ge", 0.4718, 0.1922, 0.7364], ["Ge", 0.8536, 0.2193, 0.8104], ["O", 0.1662, 0.3435, 0.61], ["O", 0.6234, 0.2894, 0.6124], ["O", 0.9453, 0.2649, 0.6968], ["Ge", 0.0471, 0.26, 0.6682], ["O", 0.5297, 0.512, 0.6132], ["O", 0.5392, 0.0926, 0.7524], ["O", 0.8179, 0.059, 0.8246], ["Ge", 0.8412, 0.8069, 0.8129], ["O", 0.1906, 0.8598, 0.9617], ["O", 0.4948, 0.9438, 0.6148], ["O", 0.842, 0.3246, 0.9155], ["O", 0.7255, 0.6648, 0.6567], ["O", 0.3854, 0.0165, 0.9156], ["O", 0.024, 0.7135, 0.6652], ["O", 0.0252, 0.5163, 0.6117], ["O", 0.3575, 0.1614, 0.9635], ["O", 0.0126, 0.888, 0.831], ["O", 0.229, 0.1907, 0.9165], ["O", 0.7957, 0.442, 0.6537], ["Ge", 0.8439, 0.6072, 0.6663], ["O", 0.5564, 0.9192, 0.792], ["Ge", 0.3463, 0.0076, 0.951], ["O", 0.6189, 0.8169, 0.8808], ["O", 0.4029, 0.622, 0.7099], ["Ge", 0.9433, 0.0718, 0.7662], ["Ba", 0.6482, 0.985, 0.9247], ["O", 0.8176, 0.6488, 0.8047], ["Ge", 0.7581, 0.2966, 0.6321], ["O", 0.5309, 0.4918, 0.6894], ["Ba", 0.3636, 0.8547, 0.7121], ["Ge", 0.4554, 0.5977, 0.7443], ["Ge", 0.8335, 0.3352, 0.9514], ["Ge", 0.7852, 0.1353, 0.6808], ["O", 0.679, 0.3333, 0.9612], ["O", 0.8232, 0.1808, 0.9636], ["O", 0.3809, 0.1992, 0.7654], ["Ge", 0.162, 0.8295, 0.6446], ["O", 0.9095, 0.2002, 0.7772], ["O", 0.302, 0.8065, 0.6571], ["O", 0.8499, 0.2378, 0.6129], ["O", 0.9532, 0.1262, 0.9202], ["O", 0.6799, 0.6483, 0.9174], ["O", 0.6591, 0.0098, 0.7026], ["Ge", 0.1555, 0.0994, 0.6326], ["Ba", 0.7699, 0.4574, 0.8377], ["Ge", 0.9962, 0.4449, 0.8959], ["O", 0.8681, 0.0069, 0.7341], ["O", 0.3134, 0.6403, 0.6132], ["Ge", 0.1486, 0.4776, 0.6238], ["O", 0.2873, 0.8033, 0.763], ["O", 0.1673, 0.822, 0.6102], ["Ge", 0.9641, 0.1635, 0.8853], ["O", 0.698, 0.7844, 0.6986], ["O", 0.5947, 0.5312, 0.8673], ["O", 0.8179, 0.592, 0.7023], ["O", 0.5606, 0.9804, 0.8498], ["O", 0.3392, 0.4089, 0.744], ["Ba", 0.1595, 0.9251, 0.7828], ["O", 0.9467, 0.5503, 0.8804], ["Ge", 0.5359, 0.6557, 0.6853], ["O", 0.165, 0.3375, 0.9585], ["O", 0.0575, 0.3432, 0.8794], ["O", 0.2912, 0.9006, 0.8614], ["Ge", 0.701, 0.9486, 0.8511]]}, "definitions": "The barrier for holes is the channel's valence edge less the insulator's, and that for electrons is the insulator's conduction edge less the channel's. By our own rule, the glass's valence edge passes over one filled level for every 20 anions, which in oxides usually puts it 0.2 to 0.7 eV under the highest, and with nitrogen can put it further. Its conduction edge passes over up to as many empty levels that are spread over fewer than ten atoms.", "run_times": ["r²SCAN and HSE06 on the channel's crystal (4 atoms): 11 s on 16 vCPUs (Intel Xeon).", "melt, quench and vibrations of the glass with PET-MAD, 6 runs (112 atoms): 1,061 to 2,265 s each on 4 vCPUs (AMD EPYC, Intel Xeon).", "r²SCAN relaxation of the glass in the DFT code, 6 runs (112 atoms): 229 to 1,703 s each on 16 vCPUs (Intel Xeon).", "levels of the glass in the DFT code, once with HSE06 and twice with dielectric-dependent PBE0, 6 runs (112 atoms): 592 to 1,079 s each on 16 vCPUs (Intel Xeon).", "melt and quench of the insulator on the channel with PET-MAD, 10 runs (289 atoms): 813 to 1,792 s each on 16 vCPUs (AMD EPYC, Intel Xeon).", "r²SCAN relaxation of the stack in the DFT code, 10 runs (379 atoms): 456 to 1,455 s each on 16 vCPUs (Intel Xeon)."]}